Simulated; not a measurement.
{"material": "amorphous C₈₆H₁₄ at 2.292 g/cm³", "nominal_atomic_percent": {"C": 86.0, "H": 14.0}, "how_its_cells_were_made": "Learned potentials (NEPs) cooled 6 melts of about 114 atoms (starting temperature 4000 K) at 140 to 560 K/ps, at the stated density. Of several coolings of each, the amorphous one of lowest energy was annealed by the learned potential PET-MAD. The amorphous ones were 4 from NEP89. VASP, in r²SCAN+rVV10 without spin, then relaxed each glass's atoms at 0 K. Springs hindered gas molecules from forming while it was hot. The density is an input. So fast a quench leaves far more dangling bonds than a real film has, and the composition may really crystallise or unmix.", "cell": "Number 2 of 4. One cell's values scatter about the glass's.", "atoms_in_the_cell": {"C": 98, "H": 16}, "structure": {"method": "A learned potential's quench, last relaxed in r²SCAN+rVV10 by our DFT code.", "cubic_cell_side_angstrom": 9.526, "positions_angstrom": {"C": [[5.15, 5.85, 5.59], [4.2, 2.18, 0.68], [1.89, 2.39, 9.51], [8.1, 8.18, 2.31], [1.16, 8.47, 3.45], [5.42, 2.23, 1.43], [3.7, 5.76, 1.04], [4.71, 9.0, 2.79], [2.87, 2.12, 0.95], [9.52, 8.33, 4.17], [3.02, 8.95, 5.19], [6.77, 9.25, 8.7], [7.14, 5.72, 4.38], [1.89, 4.3, 6.16], [7.78, 5.09, 8.98], [8.51, 6.34, 6.97], [2.22, 2.82, 8.18], [5.51, 8.81, 1.62], [9.53, 8.85, 8.53], [5.64, 5.54, 0.65], [1.31, 4.49, 3.62], [4.06, 2.42, 4.66], [7.56, 5.99, 7.93], [7.07, 2.2, 3.12], [4.89, 5.98, 1.89], [5.26, 9.13, 6.21], [9.32, 0.09, 6.22], [4.9, 1.75, 3.84], [7.54, 4.82, 1.87], [3.63, 2.69, 7.87], [8.41, 7.25, 5.86], [2.49, 5.43, 1.55], [7.81, 6.92, 4.64], [4.21, 3.59, 7.02], [0.22, 1.34, 5.5], [7.31, 3.19, 5.43], [8.31, 7.83, 3.62], [8.85, 8.61, 0.21], [8.93, 2.73, 0.07], [8.05, 1.93, 2.16], [0.01, 4.5, 3.32], [4.55, 2.23, 8.83], [3.43, 3.74, 4.61], [6.98, 5.13, 0.61], [0.34, 5.89, 7.22], [5.6, 3.81, 6.89], [8.91, 4.79, 2.06], [9.27, 1.65, 2.8], [1.11, 6.7, 8.31], [1.4, 3.65, 7.41], [5.73, 2.25, 2.77], [1.46, 5.12, 0.71], [2.63, 8.48, 8.69], [4.69, 8.83, 7.48], [2.54, 8.42, 1.6], [6.47, 2.27, 0.47], [0.53, 4.63, 8.09], [4.5, 5.65, 9.39], [9.33, 8.33, 1.49], [6.01, 4.92, 6.22], [7.82, 2.27, 0.83], [3.4, 4.37, 6.11], [9.25, 8.42, 5.59], [5.36, 8.99, 8.69], [0.14, 4.73, 0.9], [5.94, 2.14, 8.71], [3.67, 4.75, 3.56], [1.24, 8.05, 8.5], [2.68, 6.57, 6.1], [0.62, 2.23, 0.58], [3.33, 8.55, 2.78], [6.91, 8.51, 1.51], [6.76, 1.79, 7.55], [4.46, 9.24, 5.14], [6.63, 2.78, 6.62], [2.49, 8.62, 3.88], [4.83, 5.39, 3.23], [9.02, 4.25, 9.13], [7.46, 8.71, 0.23], [1.13, 8.34, 2.01], [7.51, 0.56, 7.82], [4.93, 0.3, 3.92], [3.27, 8.6, 0.4], [1.46, 5.51, 8.9], [8.87, 0.11, 7.59], [2.4, 5.28, 3.01], [9.01, 1.68, 4.24], [1.86, 3.68, 4.74], [0.8, 1.75, 1.92], [3.76, 5.79, 5.97], [2.23, 1.86, 2.25], [7.14, 4.58, 5.34], [1.38, 5.75, 6.1], [5.66, 5.81, 4.28], [7.75, 2.25, 4.39], [4.71, 8.76, 0.4], [2.62, 8.04, 6.3], [3.35, 8.46, 7.52]], "H": [[6.64, 6.56, 7.97], [6.88, 4.58, 2.68], [1.29, 1.23, 5.35], [5.1, 7.02, 1.99], [2.34, 2.78, 2.83], [0.11, 2.17, 6.21], [2.65, 1.07, 2.85], [1.58, 8.25, 6.47], [2.58, 0.39, 5.5], [8.88, 4.04, 4.03], [1.49, 2.68, 4.69], [0.88, 5.95, 5.15], [3.67, 1.85, 5.5], [6.31, 9.36, 6.1], [4.29, 5.63, 8.34], [2.33, 6.3, 3.46]]}}, "density": {"method": "It's an input.", "g_per_cm3": 2.29}, "pressure": {"method": "The static pressure at that density, in r²SCAN+rVV10 by our DFT code.", "known_error": "It was within 1.5 GPa of VASP's in 19 films. It depends on the quench, and isn't a prediction of a deposited film's stress.", "caution": "Some of these results are doubtful; see the notes after them.", "gpa": 10.6, "notes_on_the_results": {"caution": ["At this density the quenched network is strongly compressed, so the values below aren't those of a film that is free of stress."]}}, "thermal_conductivity": {"method": "Calculated by the harmonic theory of Allen and Feldman, in r²SCAN+rVV10 without spin, by our plane-wave PAW DFT code. That relaxed the cell's atoms again at its volume, to 0.003 eV/Å, and found its force constants by perturbation theory, at 500 eV and the k-point (¼, ¼, ¼). They were interpolated to 4×4×4 wavevectors. The long-ranged forces of the Born charges are left out in this cell, where the filled and empty levels at that k-point, which may be a defect's, lie within 0.5 eV, and the levels there are smeared by 0.05 eV. A mode's diffusivity sums its couplings to the others by the heat flux, and we gave that sum's delta function a Gaussian's standard deviation of 2.6 meV, which is four spacings of the lower half of the modes. The modes have Bose–Einstein statistics, and the structure is frozen at every temperature. Anharmonicity, the long free paths of sound waves, any electrons' heat and a film's interfaces are left out.", "known_error": "It failed its check, and can read far too low. For 17 films of silicon nitride, silicon and carbon at room temperature, it gave a median 0.7 of the measured value, and 0.4 to 1.0 for eight in ten. It told them apart no better than one constant does. Hydrogenated silicon came out at a third of the measured value, and a bulk diamond-like carbon at under a tenth. Three carbon films read 0.8 to 1.5 at room temperature, and 0.4 to 0.9 at 100 K.", "cautions": ["Some of these results are doubtful; see the notes after them."], "at_300_k_w_per_m_k": 1.73, "along_x_y_and_z_at_300_k_w_per_m_k": [2.27, 0.802, 2.11], "by_temperature_w_per_m_k": {"100 K": 0.486, "150 K": 0.839, "200 K": 1.17, "250 K": 1.47, "300 K": 1.73, "400 K": 2.12, "500 K": 2.4, "600 K": 2.59}, "notes_on_the_results": {"cautions": ["In this cell, halving or doubling the Gaussian changes the value at 100 K by 15%."]}}, "notes_on_the_results": {"remarks": ["2 of the 6 melts ended with crystallites or stacked layers, and are left out."]}, "run_times": ["r²SCAN+rVV10 relaxation, perturbation theory and Allen–Feldman sums in our DFT code (114 atoms): 408 s on 16 vCPUs (AMD EPYC)."]}